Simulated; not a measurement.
{"formula": "YbAuAl", "space_group": "Pnma", "property": "plasma frequency and Fermi velocity", "method": {"name": "r²SCAN", "program": "The DFT code and BoltzTraP2 26.3.1", "known_error": "In our tests on 28 metals, its plasma frequencies missed the measured ones by 13% in the median and were mostly too high, most of all in the magnets Fe and FeSn, at 1.7 and 2.6 times the measured."}, "notes": ["BoltzTraP2 interpolated the bands from 959 irreducible k-points. The sums over the Fermi surface are at 300 K, without spin–orbit coupling. The plasma frequency is Drude's, unscreened. All electrons are taken to have one mean free path λ, which isn't calculated. Correlations that make electrons heavier are left out.", "The remaining notes are on the crystal's structure and ground state.", "r²SCAN binds trivalent Yb too weakly, by about 0.6 eV for each Yb atom beyond its usual error, and divalent YbCl₂ by 0.4, in our tests against measurement. It also puts Yb's filled 4f levels too high, which narrows the gap of a compound of divalent Yb or closes it."], "caution": "The crystal's structure or ground state is in some doubt; see the notes after the results.", "structure": {"cell": {"a": 7.176, "b": 4.475, "c": 7.706}, "sites": [["Yb", "4c", 0.0145, 0.25, 0.1871], ["Au", "4c", 0.2872, 0.25, 0.892], ["Al", "4c", 0.1598, 0.25, 0.5702]], "relaxed_in": "r²SCAN", "starting_structure": "a calculated one from the Materials Project"}, "values": {"plasma_frequency_eV": 3.14, "rms_fermi_velocity_1e5_m_per_s": 3.27, "resistivity_times_mean_free_path_1e-16_ohm_m2": 17.6, "lowest_plasma_frequency_eV": 2.68, "highest_plasma_frequency_eV": 3.62, "resistivity_times_mean_free_path_along_best_axis_1e-16_ohm_m2": 13.4, "resistivity_times_mean_free_path_along_worst_axis_1e-16_ohm_m2": 23.3}, "ground_state": {"method": "r²SCAN", "program": "dft", "energy_above_hull_meV_per_atom": 0, "magnetic_order": "none"}, "notes_on_the_results": {"notes": ["The plasma frequency is 3.62 eV along b, 3.04 along a and 2.68 along c, with a root mean square of 3.14. On their own k-mesh, these sums have 0.73 states per eV and atom at the Fermi level.", "The resistivity times λ is 13.4 × 10⁻¹⁶ Ω m² along b, 19.0 along a and 23.3 along c, with a harmonic mean of 17.6.", "The remaining notes are on the crystal's structure and ground state.", "Learned potentials relaxed some other structures of this formula and put them higher, and DFT didn't calculate them, so one may still be lower.", "Spin–orbit coupling takes the ground state's density of states at the Fermi level from 0.76 to 1.66 per eV per atom. So large a change may come from a sharp peak, and is then unreliable."]}, "run_times": {"this_property": ["r²SCAN single point with band energies, 8 runs (12 atoms, 200 k-points): from 19 s (bands at 69 k-points) to 57 s (bands at 479 k-points) on 16 vCPUs (AMD EPYC), summing to 4.8 min.", "BoltzTraP2, band interpolation and Boltzmann transport, 4 runs (12 atoms, 34 bands): from 8 s (69 irreducible k-points) to 19 s (959 irreducible k-points) on 4 vCPUs (AMD EPYC), summing to 49 s.", "Together these used 81 vCPU-minutes."]}}